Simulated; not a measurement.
{"formula": "C4H12Si", "space_group": "Pnma", "property": "band gap under pressure", "method": {"name": "r²SCAN+rVV10, from cells of slightly less and more volume with the shape and atoms relaxed, at 0 K", "program": "dft", "known_error": "In our tests of r²SCAN on nine mostly stiff crystals without moments, the gap's dE/d ln V was on average 1.0 eV from the measured one and its dE/dP 7 meV per GPa, though a soft crystal's error per GPa can be many times that."}, "notes": ["Its molecules, chains or layers are only weakly bound to one another, so the modulus, and any slope per GPa, is rough.", "The remaining notes are on the crystal's structure and ground state.", "In a crystal of molecules, the gap in r²SCAN+rVV10 was typically 35 to 45% narrower than by G₀W₀ in our tests."], "values": {"gap_slope_with_pressure_meV_per_GPa": 315, "gap_slope_with_log_volume_eV": -2.02, "least_direct_gap_slope_with_log_volume_eV": -2.02, "hydrostatic_bulk_modulus_GPa": 6.4}, "structure": {"cell": {"a": 12.685, "b": 7.963, "c": 6.149}, "sites": [["Si", "4c", 0.1542, 0.25, 0.1313], ["C", "4c", 0.1516, 0.25, 0.8265], ["C", "4c", 0.2952, 0.25, 0.2223], ["C", "8d", 0.0854, 0.059, 0.2382], ["H", "4c", 0.071, 0.25, 0.7633], ["H", "4c", 0.3015, 0.25, 0.3996], ["H", "8d", 0.003, 0.0576, 0.1869], ["H", "8d", 0.0864, 0.0578, 0.416], ["H", "8d", 0.1218, 0.5574, 0.1812], ["H", "8d", 0.163, 0.6398, 0.6611], ["H", "8d", 0.1918, 0.1392, 0.7621]], "relaxed_in": "r²SCAN+rVV10", "starting_structure": "a calculated one from the Materials Project"}, "ground_state": {"method": "r²SCAN+rVV10", "program": "dft", "energy_above_hull_meV_per_atom": 32, "band_gap_eV": 6.22, "magnetic_order": "none"}, "notes_on_the_results": {"notes": ["With 2% less and more volume (steps of 0.02 in ln V), and the shape and atoms relaxed, the pressure changes by +0.14 and −0.12 GPa, which is a bulk modulus of 6.4 GPa. Each 1% of volume changes a by 0.29%, b by 0.43% and c by 0.28%.", "The r²SCAN+rVV10 gap changes by +42 meV when squeezed and by −39 meV when stretched, so dE/d ln V is −2.02 eV and dE/dP is 315.1 meV per GPa.", "The gap stays direct, so the least direct gap has nearly the same slope."]}, "run_times": {"this_property": ["r²SCAN+rVV10 relaxation in a fixed cell, 6 runs (68 atoms, 72 k-points): from 10 s (1 step) to 53 s (6 steps) on 16 vCPUs, summing to 2.8 min.", "r²SCAN+rVV10 single point with band energies, 3 runs (68 atoms, 18 k-points, bands at 33 k-points): 10 to 26 s each on 16 vCPUs, summing to 53 s.", "Together these used 58 vCPU-minutes."]}}